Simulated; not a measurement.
{"formula": "WCoNi", "space_group": "Imm2", "property": "magnetic ordering temperature, exchange couplings and magnons", "method": {"name": "r²SCAN linear response, with a classical Monte Carlo", "program": "The DFT code and UppASD 6.0.2"}, "notes": ["These values belong to the calculated collinear order, which may well not be the real one, and another order would have others.", "The spins are turned slightly, with all the electrons free to relax, and the energy is mapped on E = −Σ J e·e over pairs of unit vectors, so a positive J favours parallel spins.", "The Curie–Weiss temperature is much rougher than an ordering temperature, and can have the wrong sign where couplings compete.", "A coupling's neighbours are the number of such pairs that an atom of its first site has, on average.", "The values leave out spin–orbit coupling.", "The remaining notes are on the crystal's structure and ground state.", "r²SCAN puts the magnetic metals Cr, Fe and Co too low in energy beside many of their compounds, so one that has been made can seem unstable, most of all where that element is among its competing phases.", "r²SCAN can give a metal moments that are too large, or that the real one lacks, and can choose the wrong order."], "caution": "Some of these results are doubtful; see the notes after them.", "structure": {"cell": {"a": 2.987, "b": 3.156, "c": 7.803}, "sites": [["W", "2a", 0, 0, 0], ["Co", "2a", 0, 0, 0.3306], ["Ni", "2a", 0, 0, 0.6691]], "relaxed_in": "r²SCAN", "starting_structure": "a calculated one from the Alexandria database"}, "values": {"neel_temperature_K": 77, "mean_field_temperature_K": 120, "curie_weiss_temperature_K": -108, "model_keeps_the_order": true, "magnon_bandwidth_meV": 88, "fastest_magnon_speed_km_per_s": 30, "slowest_magnon_speed_km_per_s": 22, "mean_spins_with_what_they_induce_μB": {"Co": 1.05}, "chief_couplings": [{"pair": "Co–Co", "distance_Å": 2.99, "neighbours": 2, "spins": "opposed", "J_meV": -0.5}, {"pair": "Co–Co", "distance_Å": 3.16, "neighbours": 2, "spins": "opposed", "J_meV": -10.8}, {"pair": "Co–Co", "distance_Å": 4.35, "neighbours": 4, "spins": "parallel", "J_meV": -0.41}, {"pair": "Co–Co", "distance_Å": 4.47, "neighbours": 8, "spins": "half opposed", "J_meV": -1.3}, {"pair": "Co–Co", "distance_Å": 5.97, "neighbours": 2, "spins": "parallel", "J_meV": 2.1}, {"pair": "Co–Co", "distance_Å": 6.15, "neighbours": 4, "spins": "parallel", "J_meV": 0.4}, {"pair": "Co–Co", "distance_Å": 6.15, "neighbours": 4, "spins": "opposed", "J_meV": -0.07}]}, "ground_state": {"method": "r²SCAN", "program": "dft", "energy_above_hull_meV_per_atom": 99, "magnetic_order": "antiferromagnetic"}, "notes_on_the_results": {"notes": ["In this calculation it is a metal. The moment on Ni (0.21 μB) counts as induced, and not as a spin. Induced moments are by Hirshfeld's partitioning.", "All of one atom's couplings add up to: Co +33.8 meV. In such a sum each counts as positive where it favours this order. The model fades them out between 12 and 24 Å, and each sum is of the faded ones, though the chief couplings are given whole. Pairs that the crystal's symmetry relates have different couplings in this order, which no Heisenberg model on a rigid lattice would give. The couplings are therefore averaged for all but the magnons, and then add up to: Co +31.0 meV. In the model, parallel spins lie 29 meV per spin above this order, with the structure held.", "In the model this order is stable against every small turn, so no spiral, canting or other order lies lower.", "Moments this small change their size as they turn, which the model leaves out, so the temperatures may be wrong by a factor of two or more.", "The magnons are from linear spin-wave theory without anisotropy. The higher magnons would be broadened by the electrons' spin flips. The model holds these small moments at a fixed size, so its magnons may be far off.", "The response is on a k-mesh of 1,500 points, with a smearing of 0.1 eV.", "A metal's distant couplings converge slowly. In our test on 142 metals of up to 16 atoms, by the force theorem, a k-mesh 1.5 times as fine, with the couplings faded out by 36 Å, changed the mean-field temperature by a median 1%. It changed those stiffnesses and magnon speeds that we would give as values by a median 3%, and one in ten by over 14%, and it reversed the order's stability against small turns in 9 of the metals.", "The remaining notes are on the crystal's structure and ground state.", "The crystal's relaxation moved far from the starting structure."]}, "run_times": {"this_property": ["r²SCAN single point (6 atoms, 192 k-points, spin-polarised, light settings): 7 s on 4 vCPUs (AMD EPYC).", "r²SCAN single point with exchange couplings (6 atoms, 1,500 k-points, spin-polarised): 17 min on 16 vCPUs (Intel Xeon).", "UppASD, classical Heisenberg Monte Carlo temperature scan with the model's ground state and spin waves (2 spins and 1,560 couplings per cell, supercells of some thousands of spins): 5.4 min on 4 vCPUs (Intel Xeon).", "Together these used 4.8 vCPU-hours."]}}